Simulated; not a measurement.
{"title": "First ligand exchange, on hydroxylated α-Al₂O₃(0001), with 15.3 bridging OH per nm²: SnCl₄ binds at O–H and loses Cl as HCl", "sort": "first ligand exchange", "process": "Steps of this sort occur in a precursor's half-cycle of atomic layer deposition. These molecules and this surface are one of many combinations that were calculated for comparison, and need not be a working process.", "equation": "O–H* + SnCl₄ → O–SnCl₃* + HCl", "notation": "A star marks what is bound to the surface.", "surface": "hydroxylated α-Al₂O₃(0001), with 15.3 bridging OH per nm²", "molecules": ["SnCl₄, tin tetrachloride", "HCl, hydrogen chloride"], "series": [{"series": "on several surfaces: SnCl₄ binds at X–H and loses Cl as HCl", "what_changes": "the surface", "here": "hydroxylated α-Al₂O₃(0001), with 15.3 bridging OH per nm²"}, {"series": "on hydroxylated α-Al₂O₃(0001), with 15.3 bridging OH per nm²: MCl₄ binds at O–H and loses Cl as HCl", "what_changes": "the central atom M", "here": "Sn"}, {"series": "on hydroxylated α-Al₂O₃(0001), with 15.3 bridging OH per nm²: SnL₄ binds at O–H and loses L as HL", "what_changes": "the ligand L", "here": "Cl"}], "method": {"slab": "The slab was cut from the bulk crystal, with 4 Al–O₃–Al layers, of which the lowest is held. Each outer Al was replaced by three H. Its back is bare and relaxed. The cell has r²SCAN+rVV10's own lattice constants. For this record DFT relaxed all but the 35 held atoms of the slab's 154 (Al₄₉H₂₁O₈₄), in a periodic cell of 12.58 by 12.58 Å at 120° (1.37 nm²) that is 25 Å high. Any DFT that went into making the slab beforehand, as for its lattice constants, was done in our DFT code, another plane-wave PAW code.", "dft": "Plane-wave PAW DFT in VASP 6.6.1, with a cutoff of 500 eV, the Γ point alone, Gaussian smearing of 0.01 eV and a dipole correction. Each gas is one molecule in a box, at the same cutoff. The PAW datasets are VASP's Al, Cl_h, H_GW, O_GW_new and Sn_d, whose projectors are applied in real space on slabs. Structures were converged on r²SCAN+rVV10's own forces, to 0.03 eV/Å unless a doubt says otherwise, by our optimiser, in which a learned potential only chooses the next point. Each energy is then a single point from a fresh start, with its total moment held at a whole number. Where a closed shell on a slab had orbitals that polarise easily, or a narrow gap, a start with opposed moments was tried too, and a triplet if that won, if the gap was narrow or, in r²SCAN+rVV10, if one atom had filled and empty levels close together. A molecule with a small gap was tried at other total moments. Other methods began from r²SCAN+rVV10's moments, and on a slab kept an open shell's total. The lowest state is given, and that search can miss a lower one. The values in HSE06-D3(BJ), rev-vdW-DF2 and RPBE are such single points on r²SCAN+rVV10's structures, and not those methods' own minima or saddles. RPBE has no dispersion term, so can put a state that dispersion binds, as it does a large adsorbed molecule, far too high. Short launches in RPBE start each run, seed its spins, and print the charges of r²SCAN+rVV10's orbitals, which they then hold still. Their energies and forces, of which VASP can warn, aren't used.", "search": "Paths were searched with the potential PET-MAD (PET-MAD-S 1.6, learned from r²SCAN without spin), with D3(BJ) added. From 28 choices of reacting atoms it relaxed 199 poses with the bonds half made, tried to climb from 32 of them to saddles, and drove the bonds from 20 other starts, and found 14 paths, repeats included. The choices were of these sorts: at an OH bonded to two Al, with that group's own hydrogen; at an OH bonded to two Al, with the proton of a neighbour, an OH bonded to two Al; at an OH bonded to two Al, with that group's own hydrogen, from a start that also touches an OH bonded to two Al. A second learned potential made 161 further searches for saddles and relaxed 200 poses of the adsorbed gas. 9 of the lowest paths were then tried in DFT. The record gives one that runs downhill from the gas if there is one, and otherwise the lowest, preferring those without side reactions. Each saddle has a negative curvature in DFT, and was followed down on both sides. A lower path, or another reaction altogether, may exist. Any barrier between the gas and the path's start wasn't searched for in DFT.", "zero_point_terms": "They are harmonic, from the vibrations of 13 atoms at and around the reacting bonds, with all the others held. Each is for r²SCAN+rVV10's own states, and needn't suit a method whose value is between others. DFT's are from central differences of 0.03 Å, which soften the turning of an X–H, so that a free H₂'s or HF's reads up to about 200i cm⁻¹. "}, "known_errors": ["This sort of step missed our check against measurements. Against 4 measured apparent activation energies, of silanes with silica's OH and of water with Al–CH₃, with zero-point terms added, r²SCAN+rVV10 was off by 0.27 eV on average (31% of their mean size), and too low in 2. On the same structures the error was 0.26 eV (30%) in HSE06-D3(BJ), 0.28 eV (33%) in rev-vdW-DF2, 0.48 eV (56%) in RPBE. Of 5 differences over 0.3 eV between those cases, r²SCAN+rVV10 had the right sign in 3, and was off by 0.45 eV (55%) on average. One reference was measured in supercritical CO₂, and one is our slope through two measured rates. No barrier of a metal precursor, or on a nitride, was checked. As a rough test of energies, one molecule's ligand exchanges in r²SCAN+rVV10 released this share of a whole cycle's measured heat, which includes the film's condensation: 72% for Al₂O₃. These checks, and any counts of repeated searches, are from calculations in our DFT code, another code. On our DFT code's structures for 81 cases, VASP's barriers and energies differed from that code's by a mean 0.016 eV in r²SCAN+rVV10 (1.4% of their mean size), by 0.009 eV or less in HSE06-D3(BJ) and RPBE (under 1%), and by 0.031 eV in rev-vdW-DF2 (3%). In the 38 quickest of 64 cases that were repeated whole, r²SCAN+rVV10's values differed by a median 0.013 eV (1%). But three of those searches ended with another path or site, and had values up to fourfold, or 1.5 eV, apart.", "In 97 random steps of this kind, searched with one potential, a second search with twice the tries found a path more than 0.1 eV lower, or one with no barrier, in 16, where barriers averaged 0.9 eV. Three slower ones hadn't ended, and neither search can find a mechanism that wasn't among its routes.", "In our DFT code, a finer k-mesh moved barriers and reaction energies by under 0.01 eV on average (under 1%), and by 0.17 eV at most.", "Energies are electronic ones, extrapolated to no smearing, with no zero-point, thermal or entropy terms and no spin–orbit coupling. They hold for this slab and coverage, and the slab's size wasn't varied for this case."], "reacting_bonds": {"site_and_mechanism": "at an OH bonded to two Al, with the proton of a neighbour, an OH bonded to two Al", "bonds_to_form": ["H144–Cl156", "Sn155–O128"], "bonds_to_break": ["O124–H144"], "pairs_that_the_search_drew_together": ["H151–O124"], "bonds_free_to_break_or_stay": ["Sn155–Cl156", "O128–H151"]}, "outcome": "Two saddles were found on the path. The path's largest rise is from the path's start to the products apart.", "values": [{"quantity": "barrier", "definition": "The energy of saddle 2 less that of the path's start. It's the path's largest rise from a minimum to a later saddle.", "eV": {"r²SCAN+rVV10": 0.7, "HSE06-D3(BJ)": 0.69, "rev-vdW-DF2": 0.69, "RPBE": 0.62}, "agreement": "The slab's 3 methods with dispersion span 0.01 eV, or 1% of r²SCAN+rVV10's value.", "zero_point_term_to_add_eV": {"r²SCAN+rVV10": -0.11}}, {"quantity": "saddle's energy from the gas", "definition": "The energy of saddle 2 less that of the reactants apart. It's negative where the saddle lies below the gas's level.", "eV": {"r²SCAN+rVV10": -0.72, "HSE06-D3(BJ)": -0.81, "rev-vdW-DF2": -0.58, "RPBE": 1.11}, "agreement": "The slab's 3 methods with dispersion agree on the sign, and span 0.23 eV, or 32% of r²SCAN+rVV10's value. RPBE, without dispersion, has the opposite sign to r²SCAN+rVV10.", "zero_point_term_to_add_eV": {"r²SCAN+rVV10": -0.09}}, {"quantity": "reverse barrier", "definition": "The energy of saddle 2 less that of the path's end. It's the largest such rise on the way back from the path's end.", "eV": {"r²SCAN+rVV10": 0.34, "HSE06-D3(BJ)": 0.39, "rev-vdW-DF2": 0.31, "RPBE": 0.48}, "agreement": "The slab's 3 methods with dispersion span 0.08 eV, or 24% of r²SCAN+rVV10's value.", "zero_point_term_to_add_eV": {"r²SCAN+rVV10": -0.02}}, {"quantity": "largest rise", "definition": "Each method's own largest rise from one state to a later one, between the reactants and the products, among the states that it calculated. In r²SCAN+rVV10 it's from the path's start to the products apart.", "eV": {"r²SCAN+rVV10": 0.81, "HSE06-D3(BJ)": 0.74, "rev-vdW-DF2": 0.81, "RPBE": 1.11}, "agreement": "The slab's 3 methods with dispersion span 0.07 eV, or 9% of r²SCAN+rVV10's value.", "zero_point_term_to_add_eV": {"r²SCAN+rVV10": -0.14}}, {"quantity": "adsorption energy", "definition": "The energy of the path's start less that of the reactants apart. It's negative where the gas binds, before it reacts. Places near the reacting sites were searched, and DFT also began from the lowest pose of a separate search over the whole face.", "eV": {"r²SCAN+rVV10": -1.42, "HSE06-D3(BJ)": -1.5, "rev-vdW-DF2": -1.27, "RPBE": 0.49}, "agreement": "The slab's 3 methods with dispersion agree on the sign, and span 0.23 eV, or 16% of r²SCAN+rVV10's value. RPBE, without dispersion, has the opposite sign to r²SCAN+rVV10.", "zero_point_term_to_add_eV": {"r²SCAN+rVV10": 0.02}}, {"quantity": "reaction energy", "definition": "The energy of the products apart less that of the reactants apart. It's negative where the step releases energy. The surface after was relaxed from this path's end, and may not be in its lowest form.", "eV": {"r²SCAN+rVV10": -0.61, "HSE06-D3(BJ)": -0.76, "rev-vdW-DF2": -0.46, "RPBE": 0.59}, "agreement": "The slab's 3 methods with dispersion agree on the sign, and span 0.30 eV, or 49% of r²SCAN+rVV10's value. RPBE, without dispersion, has the opposite sign to r²SCAN+rVV10.", "zero_point_term_to_add_eV": {"r²SCAN+rVV10": -0.12}}, {"quantity": "reaction energy to the lowest product found", "definition": "The same equation's energy, to the lowest product of a separate search over sites and conformers, which a learned potential proposed and DFT relaxed. No path to that product was calculated. This case's series take this value. Its route or site, before it relaxed: at an OH bonded to two Al, with that group's own hydrogen, from a start that also touches an OH bonded to two Al. In it O114 is bonded to H135, Al110, Al100 and Sn155; O121 is bonded to Al107, Al100 and Sn155; Sn155 is bonded to O121, O128, O114, Cl157, Cl159 and Cl158.", "eV": {"r²SCAN+rVV10": -1.09, "HSE06-D3(BJ)": -1.22, "rev-vdW-DF2": -0.95, "RPBE": 0.13}, "agreement": "The slab's 3 methods with dispersion agree on the sign, and span 0.27 eV, or 25% of r²SCAN+rVV10's value. RPBE, without dispersion, has the opposite sign to r²SCAN+rVV10."}, {"quantity": "reaction energy before anything leaves", "definition": "The energy of the path's end less that of the reactants apart.", "eV": {"r²SCAN+rVV10": -1.06, "HSE06-D3(BJ)": -1.2, "rev-vdW-DF2": -0.89, "RPBE": 0.63}, "agreement": "The slab's 3 methods with dispersion agree on the sign, and span 0.31 eV, or 29% of r²SCAN+rVV10's value. RPBE, without dispersion, has the opposite sign to r²SCAN+rVV10.", "zero_point_term_to_add_eV": {"r²SCAN+rVV10": -0.07}}, {"quantity": "desorption energy of what leaves", "definition": "The energy of the products apart less that of the path's end. It includes the surface's relaxation afterwards, and no barrier to it was searched for.", "eV": {"r²SCAN+rVV10": 0.45, "HSE06-D3(BJ)": 0.44, "rev-vdW-DF2": 0.43, "RPBE": -0.04}, "agreement": "The slab's 3 methods with dispersion agree on the sign, and span 0.02 eV, or 4% of r²SCAN+rVV10's value. RPBE, without dispersion, has the opposite sign to r²SCAN+rVV10.", "zero_point_term_to_add_eV": {"r²SCAN+rVV10": -0.06}}], "rate_constants": {"about": "log₁₀ of rates in s⁻¹ over one saddle at one site, by harmonic transition-state theory. Each takes its method's energies, and r²SCAN+rVV10's quantum vibrations of the atoms that the zero-point terms cover, with those under 50 cm⁻¹ raised to that. The spread is that of the methods with dispersion. It isn't the whole error, since tunnelling, other paths, anharmonic motion and the other atoms' entropy are left out. None is given where a barrier is too low for the theory, or from a molecule that the method binds by under 3kT. They haven't been checked against measurements, and aren't rates of growth or etching.", "tables": [{"of": "From the path's start over saddle 2. The molecule can desorb instead, so this doesn't rank gases by how readily they react. The products lie above this saddle, so the whole step can be far slower.", "rates": [{"celsius": 100, "log10_per_second": {"r²SCAN+rVV10": 4.6, "HSE06-D3(BJ)": 4.8, "rev-vdW-DF2": 4.8, "RPBE": null}, "spread_in_decades": 0.2}, {"celsius": 200, "log10_per_second": {"r²SCAN+rVV10": 6.3, "HSE06-D3(BJ)": 6.4, "rev-vdW-DF2": 6.4, "RPBE": null}, "spread_in_decades": 0.1}, {"celsius": 300, "log10_per_second": {"r²SCAN+rVV10": 7.4, "HSE06-D3(BJ)": 7.5, "rev-vdW-DF2": 7.5, "RPBE": null}, "spread_in_decades": 0.1}, {"celsius": 400, "log10_per_second": {"r²SCAN+rVV10": 8.2, "HSE06-D3(BJ)": 8.2, "rev-vdW-DF2": 8.2, "RPBE": null}, "spread_in_decades": 0.0}]}, {"of": "Backwards from the path's end over saddle 2. The molecule can desorb instead, so this doesn't rank gases by how readily they react.", "rates": [{"celsius": 100, "log10_per_second": {"r²SCAN+rVV10": 7.8, "HSE06-D3(BJ)": 7.0, "rev-vdW-DF2": 8.1, "RPBE": null}, "spread_in_decades": 1.1}, {"celsius": 200, "log10_per_second": {"r²SCAN+rVV10": 8.7, "HSE06-D3(BJ)": 8.1, "rev-vdW-DF2": 8.9, "RPBE": null}, "spread_in_decades": 0.8}, {"celsius": 300, "log10_per_second": {"r²SCAN+rVV10": 9.2, "HSE06-D3(BJ)": 8.7, "rev-vdW-DF2": 9.4, "RPBE": null}, "spread_in_decades": 0.7}, {"celsius": 400, "log10_per_second": {"r²SCAN+rVV10": 9.6, "HSE06-D3(BJ)": 9.2, "rev-vdW-DF2": 9.8, "RPBE": null}, "spread_in_decades": 0.6}]}]}, "notes": ["Where two minima follow each other on the path, the saddle between them wasn't located. They can differ in conformation or in bonding.", "HSE06-D3(BJ)'s exact exchange is on VASP's coarser grid (PRECFOCK = Fast). "], "states": {"about": "All of these are r²SCAN+rVV10's, unless a key names another method. An atom's number is its place in the cell, and a bonded neighbour is any atom within about 1.3 times the sum of the covalent radii, which at a saddle can be a mere contact. Energies count from the surface before the step, with any arriving gas far away. An imaginary wavenumber is from DFT's curvature along a direction that the optimiser's model gave, so its size is roughly a lower limit. Stiff vibrations are the harmonic ones above 1300 cm⁻¹, of the atoms around the reacting bonds alone. A slab's gap and edges are those of the whole thin slab at its k-points, surface states and underside included, so they aren't the material's own. Where a molecule has no bound empty level, its LUMO is a state of its box. The dipole is the whole cell's, and is positive where its positive end is on top. Bader's charges are from VASP's smooth valence density, in basins that critic2 found, and in tests lay up to 0.23 e from those of our DFT code (about 6% of Si's, and 10% of H's). ", "in_order": [{"state": "the surface before the step", "is": "a minimum", "lengths_Å": {"O124–H144": 0.96, "H151–O124": 2.08, "O128–H151": 0.97}, "stiff_vibrations_per_cm": [3583, 3870], "bonded_neighbours_Å": {"O124": "H144 0.96, Al110 1.82, Al103 1.93", "O128": "H151 0.97, Al109 1.82, Al100 1.92", "H144": "O124 0.96", "H151": "O128 0.97"}, "bader_charges_e": {"O124": -1.47, "O128": -1.53, "H144": 0.63, "H151": 0.68}, "gap_eV": {"r²SCAN+rVV10": 4.97, "HSE06-D3(BJ)": 5.65}, "band_edges_from_the_vacuum_eV": {"r²SCAN+rVV10": {"highest_filled": -5.57, "lowest_empty": -0.6}, "HSE06-D3(BJ)": {"highest_filled": -6.32, "lowest_empty": -0.67}}, "dipole_e_Å": 0.85}, {"state": "the arriving gas", "is": "a molecule of SnCl₄", "lengths_Å": {"Sn155–Cl156": 2.3}, "bonded_neighbours_Å": {"Sn155": "Cl159 2.30, Cl158 2.30, Cl156 2.30, Cl157 2.30", "Cl156": "Sn155 2.30"}, "bader_charges_e": {"Sn155": 2.03, "Cl156": -0.51}, "homo_lumo_gap_eV": {"r²SCAN+rVV10": 4.76, "HSE06-D3(BJ)": 5.73}}, {"state": "the path's start", "is": "a minimum", "energy_eV": -1.42, "lengths_Å": {"H144–Cl156": 2.28, "Sn155–O128": 2.29, "O124–H144": 0.97, "H151–O124": 2.01, "Sn155–Cl156": 2.42, "O128–H151": 0.99}, "stiff_vibrations_per_cm": [3391, 3718], "bonded_neighbours_Å": {"O124": "H144 0.97, Al110 1.79, Al103 1.90", "O128": "H151 0.99, Al109 1.89, Al100 1.99, Sn155 2.29", "H144": "O124 0.97", "H151": "O128 0.99", "Sn155": "O121 2.20, O128 2.29, O114 2.44, Cl156 2.42, Cl158 2.45, Cl157 2.46, Cl159 2.60", "Cl156": "Sn155 2.42"}, "bader_charges_e": {"O124": -1.51, "O128": -1.48, "H144": 0.67, "H151": 0.69, "Sn155": 2.23, "Cl156": -0.58, "sum over the atoms from the gas": -0.19}, "gap_eV": {"r²SCAN+rVV10": 3.04, "HSE06-D3(BJ)": 3.93}, "dipole_e_Å": -0.55, "other_bonds_since_the_reactants": "O114–Sn155 and O121–Sn155 formed"}, {"state": "saddle 1", "is": "a saddle", "energy_eV": -0.92, "lengths_Å": {"H144–Cl156": 2.11, "Sn155–O128": 2.13, "O124–H144": 0.98, "H151–O124": 1.17, "Sn155–Cl156": 2.46, "O128–H151": 1.35}, "angles_deg": {"O124–H144–Cl156": 143, "Sn155–Cl156–H144": 94, "Cl156–Sn155–O128": 93, "H151–O128–Sn155": 107}, "imaginary_wavenumber_per_cm": 718, "stiff_vibrations_per_cm": [1418, 1676, 3404], "bonded_neighbours_Å": {"O124": "H144 0.98, H151 1.17, Al110 1.88, Al103 2.14", "O128": "Al109 1.88, Al100 1.96, Sn155 2.13", "H144": "O124 0.98", "H151": "O124 1.17", "Sn155": "O128 2.13, O121 2.27, O114 2.53, Cl158 2.45, Cl156 2.46, Cl157 2.48, Cl159 2.59", "Cl156": "Sn155 2.46"}, "bader_charges_e": {"O124": -1.45, "O128": -1.44, "H144": 0.68, "H151": 0.66, "Sn155": 2.23, "Cl156": -0.6}, "gap_eV": {"r²SCAN+rVV10": 3.13, "HSE06-D3(BJ)": 4.02}, "dipole_e_Å": -0.63, "other_bonds_since_the_reactants": "O114–Sn155 and O121–Sn155 formed"}, {"state": "intermediate 1", "is": "a minimum", "energy_eV": -1.01, "lengths_Å": {"H144–Cl156": 1.91, "Sn155–O128": 2.02, "O124–H144": 1.01, "H151–O124": 1.0, "Sn155–Cl156": 2.52, "O128–H151": 2.06}, "other_bonds_since_the_reactants": "O121–Sn155 formed"}, {"state": "intermediate 2", "is": "a minimum", "energy_eV": -0.92, "lengths_Å": {"H144–Cl156": 1.86, "Sn155–O128": 2.0, "O124–H144": 1.02, "H151–O124": 1.01, "Sn155–Cl156": 2.53, "O128–H151": 2.18}}, {"state": "saddle 2", "is": "a saddle", "energy_eV": -0.72, "lengths_Å": {"H144–Cl156": 1.53, "Sn155–O128": 2.0, "O124–H144": 1.21, "H151–O124": 0.99, "Sn155–Cl156": 3.2, "O128–H151": 2.17}, "angles_deg": {"O124–H144–Cl156": 169, "Sn155–Cl156–H144": 81, "Cl156–Sn155–O128": 95, "H151–O128–Sn155": 105}, "stiff_vibrations_per_cm": [1457, 3298], "bonded_neighbours_Å": {"O124": "H151 0.99, H144 1.21, Al110 1.85, Al103 1.97", "O128": "Al109 1.82, Al100 1.91, Sn155 2.00", "H144": "O124 1.21, Cl156 1.53", "H151": "O124 0.99", "Sn155": "O128 2.00, O121 2.35, O114 2.46, Cl158 2.33, Cl157 2.40, Cl159 2.50", "Cl156": "H144 1.53"}, "bader_charges_e": {"O124": -1.46, "O128": -1.44, "H144": 0.55, "H151": 0.7, "Sn155": 2.24, "Cl156": -0.64}, "gap_eV": {"r²SCAN+rVV10": 3.25, "HSE06-D3(BJ)": 4.16}, "dipole_e_Å": -0.68, "other_bonds_since_the_reactants": "O114–Sn155 and O121–Sn155 formed"}, {"state": "the path's end", "is": "a minimum", "energy_eV": -1.06, "lengths_Å": {"H144–Cl156": 1.33, "Sn155–O128": 2.0, "O124–H144": 1.74, "H151–O124": 0.98, "Sn155–Cl156": 4.75, "O128–H151": 2.28}, "stiff_vibrations_per_cm": [2237, 3514], "bonded_neighbours_Å": {"O124": "H151 0.98, Al110 1.81, Al103 1.94", "O128": "Al109 1.80, Al100 1.89, Sn155 2.00", "H144": "Cl156 1.33", "H151": "O124 0.98", "Sn155": "O128 2.00, O121 2.24, O114 2.30, Cl158 2.36, Cl157 2.37, Cl159 2.42", "Cl156": "H144 1.33"}, "bader_charges_e": {"O124": -1.5, "O128": -1.47, "H144": 0.43, "H151": 0.69, "Sn155": 2.28, "Cl156": -0.46}, "gap_eV": {"r²SCAN+rVV10": 4.23, "HSE06-D3(BJ)": 5.28}, "dipole_e_Å": -0.51, "other_bonds_since_the_reactants": "O114–Sn155 and O121–Sn155 formed"}, {"state": "the surface after the step", "is": "a minimum", "lengths_Å": {"Sn155–O128": 2.0, "H151–O124": 0.97, "O128–H151": 2.28}, "stiff_vibrations_per_cm": [3622], "bonded_neighbours_Å": {"O124": "H151 0.97, Al110 1.78, Al103 1.87", "O128": "Al109 1.81, Al100 1.89, Sn155 2.00", "H151": "O124 0.97", "Sn155": "O128 2.00, O114 2.23, O121 2.27, Cl157 2.36, Cl158 2.37, Cl159 2.41"}, "bader_charges_e": {"O124": -1.52, "O128": -1.47, "H151": 0.69, "Sn155": 2.29}, "gap_eV": {"r²SCAN+rVV10": 4.31, "HSE06-D3(BJ)": 5.35}, "band_edges_from_the_vacuum_eV": {"r²SCAN+rVV10": {"highest_filled": -7.13, "lowest_empty": -2.82}, "HSE06-D3(BJ)": {"highest_filled": -7.9, "lowest_empty": -2.55}}, "dipole_e_Å": -0.33, "other_bonds_since_the_reactants": "O114–Sn155 and O121–Sn155 formed"}, {"state": "the leaving gas", "is": "a molecule of HCl", "lengths_Å": {"H144–Cl156": 1.28}, "stiff_vibrations_per_cm": [2970], "bonded_neighbours_Å": {"H144": "Cl156 1.28", "Cl156": "H144 1.28"}, "bader_charges_e": {"H144": 0.29, "Cl156": -0.29}, "homo_lumo_gap_eV": {"r²SCAN+rVV10": 7.8, "HSE06-D3(BJ)": 8.31}}]}, "structures": {"about": "Positions in Å of the reacting groups and the atoms that hold them, with the vacuum along +z. The slab is periodic in its plane, so two bonded atoms may be printed a cell apart. The minima and saddles are r²SCAN+rVV10's.", "the path's start": "Al100 1.80 5.21 11.23; Al103 5.39 8.29 11.40; Al109 3.59 3.12 11.69; Al110 2.68 7.80 11.73; O114 1.54 6.59 12.59; O121 0.71 4.23 12.58; O124 4.21 7.30 12.52; O128 3.14 4.70 12.61; H144 4.29 7.35 13.48; H151 3.90 5.32 12.66; Sn155 1.72 4.95 14.39; Cl156 3.32 6.48 15.36; Cl157 3.20 3.21 15.30; Cl158 0.01 6.46 15.29; Cl159 -0.03 3.21 15.23", "saddle 1": "Al100 1.78 5.22 11.26; Al103 5.42 8.27 11.34; Al109 3.59 3.20 11.72; Al110 2.64 7.80 11.69; O114 1.51 6.63 12.56; O121 0.69 4.24 12.57; O124 4.13 7.08 12.56; O128 3.15 4.80 12.59; H144 4.15 7.26 13.53; H151 3.87 5.95 12.56; Sn155 1.94 4.89 14.35; Cl156 3.30 6.67 15.37; Cl157 3.66 3.38 15.31; Cl158 0.06 6.14 15.29; Cl159 0.48 2.91 15.17", "saddle 2": "Al100 1.80 5.19 11.30; Al103 5.44 8.32 11.36; Al109 3.58 3.15 11.72; Al110 2.72 7.78 11.68; O114 1.66 6.63 12.66; O121 0.64 4.28 12.61; O124 4.27 7.28 12.55; O128 3.11 4.67 12.59; H144 4.12 7.46 13.74; H151 4.52 6.32 12.52; Sn155 2.14 4.88 14.32; Cl156 3.72 7.52 15.21; Cl157 4.11 4.17 15.49; Cl158 0.58 6.13 15.53; Cl159 1.09 2.78 15.18", "the path's end": "Al100 1.82 5.17 11.26; Al103 5.42 8.32 11.40; Al109 3.58 3.15 11.73; Al110 2.76 7.78 11.72; O114 1.64 6.63 12.68; O121 0.59 4.25 12.65; O124 4.27 7.37 12.63; O128 3.07 4.65 12.58; H144 4.48 7.97 14.25; H151 4.50 6.42 12.68; Sn155 2.00 4.97 14.23; Cl156 4.74 8.68 15.35; Cl157 3.97 5.36 15.48; Cl158 0.43 6.23 15.45; Cl159 1.51 2.87 15.32"}, "run_times": ["search for the step's paths with the learned potential PET-MAD and D3(BJ) (159 atoms): 7,600 s on 16 vCPUs (AMD EPYC).", "first guesses at the step's saddles with the learned potential PET-MAD and D3(BJ) (159 atoms): 623 s on 16 vCPUs (AMD EPYC).", "searches for saddles and their ends with a learned potential, and not DFT, 3 runs (159 atoms): 30 to 454 s each on one shared H100.", "turning groups about their bonds, with no energies: 3 s on 4 vCPUs (AMD EPYC).", "relaxations with a learned potential, and not DFT, 2 runs (157 to 159 atoms): 22 to 54 s each on one shared H100.", "checks of the proposed structures with the learned potential PET-MAD and D3(BJ), 2 runs (159 atoms): 49 to 475 s each on 8 vCPUs (AMD EPYC, Intel Xeon).", "r²SCAN+rVV10 relaxation in VASP, with the learned potential PET-MAD choosing the steps, 11 runs (154 to 159 atoms): 423 to 5,518 s each on 32 vCPUs (AMD EPYC, Intel Xeon).", "r²SCAN+rVV10 single point in VASP, after a rough start in RPBE, 17 runs (154 to 159 atoms): 249 to 548 s each on 32 vCPUs (AMD EPYC, Intel Xeon).", "r²SCAN+rVV10 relaxation of a molecule in VASP, with the learned potential PET-MAD choosing the steps, 2 runs (2 to 5 atoms): 73 to 235 s each on 8 vCPUs (AMD EPYC).", "r²SCAN+rVV10 single point of a molecule in VASP, after a rough start in RPBE, 2 runs (2 to 5 atoms): 96 to 121 s each on 8 vCPUs (AMD EPYC, Intel Xeon).", "r²SCAN+rVV10 search for saddles and their ends in VASP, with the learned potential PET-MAD choosing the steps, 3 runs (159 atoms): 4,445 to 13,022 s each on 32 vCPUs (AMD EPYC).", "search for the lowest product with the learned potential PET-MAD and D3(BJ) (159 atoms): 574 s on 16 vCPUs (AMD EPYC).", "rev-vdW-DF2 single point in VASP, after a rough start in RPBE, 7 runs (154 to 159 atoms): 275 to 395 s each on 16 vCPUs (AMD EPYC, Intel Xeon).", "RPBE single point in VASP, after a rough start in RPBE, 7 runs (154 to 159 atoms): 199 to 340 s each on 16 vCPUs (AMD EPYC, Intel Xeon).", "HSE06-D3(BJ) single point in VASP, after a rough start in RPBE, 7 runs (154 to 159 atoms): 680 to 1,035 s each on 32 vCPUs (AMD EPYC, Intel Xeon).", "rev-vdW-DF2 single point of a molecule in VASP, after a rough start in RPBE, 2 runs (2 to 5 atoms): 24 to 46 s each on 8 vCPUs (AMD EPYC, Intel Xeon).", "RPBE single point of a molecule in VASP, after a rough start in RPBE, 2 runs (2 to 5 atoms): 12 to 24 s each on 8 vCPUs (AMD EPYC, Intel Xeon).", "HSE06-D3(BJ) single point of a molecule in VASP, after a rough start in RPBE, 2 runs (2 to 5 atoms): 19 to 43 s each on 8 vCPUs (AMD EPYC, Intel Xeon).", "r²SCAN+rVV10 force constants by finite differences in VASP, 6 runs (154 to 159 atoms): 5,170 to 11,664 s each on 32 vCPUs (AMD EPYC, Intel Xeon).", "r²SCAN+rVV10 force constants by finite differences in VASP, 2 runs (2 to 5 atoms): 217 to 861 s each on 8 vCPUs (AMD EPYC, Intel Xeon)."]}